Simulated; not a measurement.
{"formula": "NaAlO2", "space_group": "P4_12_12", "property": "elastic stiffness", "method": {"name": "r²SCAN, from the stresses under strains of about 1% with the atoms relaxed, at 0 K", "program": "dft", "known_error": "In our tests of r²SCAN on semiconductors and insulators without moments, the bulk modulus was typically 6% from the measured one (167 crystals), and the shear modulus 4%, mostly too high (57)."}, "notes": ["The constants are the independent ones, in Voigt's notation, with x along a and y in the plane of a and b.", "The first three moduli are a polycrystal's, as Hill's means of Reuss's and Voigt's bounds, and they give the sound speeds and the Debye temperature. The hydrostatic bulk modulus is a single crystal's, in the limit of zero pressure. The minimum conductivity is Cahill's estimate of what vibrations alone would carry in the same solid fully disordered, at high temperature, and isn't the crystal's.", "An elastically stable crystal can still have unstable vibrations.", "The remaining notes are on the crystal's structure and ground state.", "The gap in r²SCAN is typically 20 to 30% too narrow, by our tests."], "values": {"bulk_modulus_GPa": 85.9, "shear_modulus_GPa": 42.9, "young_modulus_GPa": 110, "poisson_ratio": 0.29, "elastically_stable": true, "elastic_constants_GPa": {"C11": 110, "C12": 51.2, "C13": 83.0, "C33": 169, "C44": 68.2, "C66": 41.6}, "density_g_per_cm3": 2.74, "hydrostatic_bulk_modulus_GPa": 80.4, "bulk_modulus_bounds_GPa": [80.4, 91.4], "shear_modulus_bounds_GPa": [38.9, 47.0], "universal_anisotropy_index": 1.2, "bulk_over_shear_modulus": 2.0, "young_moduli_along_x_y_z_GPa": [67.3, 67.3, 83.3], "linear_compressibilities_along_x_y_z_per_TPa": [6.41, 6.41, -0.38], "longitudinal_sound_speed_km_per_s": 7.23, "transverse_sound_speed_km_per_s": 3.96, "mean_sound_speed_km_per_s": 4.41, "debye_temperature_K": 568, "minimum_lattice_thermal_conductivity_W_per_m_K": 1.6}, "measured": ["Measured on NaAlO2 (orthorhombic, Pna21): density 2.754 g/cm³.", "Measured on NaAlO2 (β, Pna21): density 2.74 g/cm³."], "structure": {"cell": {"a": 5.308, "c": 7.055}, "sites": [["Na", "4a", 0.2069, 0.2069, 0], ["Al", "4a", 0.8092, 0.8092, 0], ["O", "8b", 0.1336, 0.7702, 0.9523]], "relaxed_in": "r²SCAN", "starting_structure": "a calculated one from the Materials Cloud three-dimensional crystals database, as copied in the data set Massive Atomic Diversity"}, "ground_state": {"method": "r²SCAN", "program": "dft", "energy_above_hull_meV_per_atom": 0, "magnetic_order": "none"}, "run_times": {"this_property": ["r²SCAN relaxation in a fixed cell for the elastic constants, 4 runs (16 atoms, 96 k-points, 4 steps): 11 to 24 s each on 16 vCPUs, summing to 62 s.", "r²SCAN relaxation in a fixed cell for the elastic constants (16 atoms, 96 k-points, 1 step): 13 s on 4 vCPUs (AMD EPYC).", "Together these used 17 vCPU-minutes."]}}